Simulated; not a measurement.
{"step": "CH3CH2CHC* → CH3CHCHC* + H*", "face": "Ir(100)", "about": "Part of a network of reactions for the thermal atomic layer deposition of Ir on itself. The slab was cut from the crystal at rev-vdW-DF2's lattice (a = 3.859 Å), and is 7.7 Å thick, with its lowest 60% of atoms held. In rev-vdW-DF2 its surface energy is 22% above that of the lowest face that was tried, (111). In rev-vdW-DF2's tests of this slab with Cl, CO and an adatom, a finer k-mesh than the energies' moved an energy of adsorption by up to 0.009 eV (0.5%), a wider cell (where the site was the same) by 0.02 eV (0.9%), and more held layers by 0.06 eV (3.3%), where the percentages are of those energies' mean size. This face is as it was cut. A real clean Ir(100) takes on a denser, nearly hexagonal top layer, which many adsorbates undo, and which wasn't calculated.", "method": "Plane-wave PAW DFT in our DFT code. rev-vdW-DF2 made the structures and vibrations, from starts that learned potentials proposed, and r²SCAN+rVV10, optB88-vdW and RPBE are single points on those structures. optB88-vdW is close kin to rev-vdW-DF2, so their agreement shows little, and RPBE has no dispersion, so it binds large fragments too weakly. A star marks what is adsorbed. Each fragment is alone in its cell on a clean face, where a film that grows is crowded and rough. Energies are electronic, with no zero-point energy unless they say so. The slab is Ir80, with its lowest 48 atoms held, in a cell of 1.19 nm² by 25 Å, with a dipole correction. Its k-mesh is 2×2 shifted for structures and 3×3 shifted for energies, which are extrapolated from a Gaussian smearing of 0.2 eV. Each energy had a search for lower electronic states. rev-vdW-DF2's also tested for a magnet, and the other methods have spin only where it found one. Wavenumbers are with the slab held still, so by the reduced mass the stretch of a bond to one of its atoms is too low, by up to about half where that atom is much the lighter. Reactants and products are each at their lowest found, and apart, from runs that aren't among those timed here. Atoms count as bonded within 1.22 times the sum of their covalent radii plus 0.1 Å, and hollows of different stacking aren't told apart.", "search": "The learned potential PET-MAD began 18 scans and 40 guesses with the bonds half made, and refined the lowest, which it also tried at 24 other places. Another learned potential climbed from 32 copies of the lowest tops. DFT tried 4 of the lowest paths, and a lower one may exist. Moves between sites and conformers are taken to be faster than the step. One calculator jumped between all these structures, which is the likely cause of any warning on its trajectory's energy.", "known_errors": ["Against 15 barriers of small molecules on Ru, Rh, Ir and NiAl, derived from measurements (three are those of functionals that match molecular beams, one of them RPBE), the mean absolute error was 0.41 eV (46% of the mean size) in rev-vdW-DF2, 0.50 (55%) in r²SCAN+rVV10, 0.35 (39%) in optB88-vdW and 0.16 (18%) in RPBE. On average rev-vdW-DF2 put the 7 from the gas 0.56 eV (77%) too low, the 5 splittings on the surface 0.29 eV (31%) too low and the 3 recombinations 0.28 eV (22%) too high. In rev-vdW-DF2, 29 differences between them of over 0.2 eV (0.87 on average) were 58% off, and 86% had the right sign. So rev-vdW-DF2 missed our pass mark (0.2 eV and 25%, with differences under 50% off and 85% right in sign). RPBE met it. Trends between faces are barely tested. No measured case had a halogen, a precursor or a large ligand, or was on Mo or a silicide.", "A random 162 steps were searched again on PET-MAD alone, about three times as hard and from another seed. In rev-vdW-DF2 its top was over 0.1 eV lower (about 14% of a typical barrier) in 24, and that much higher in 11. Only 10 of the lower ones were converged saddles that lead to the products, and those were at most 0.5 eV lower.", "As a test of the program alone, VASP made r²SCAN+rVV10 single points on the same structures for 1099 steps of smaller fragments without spin. Its barriers differed from our DFT code's by a mean 0.004 eV (0.6% of their mean size), and by at most 0.03."], "outcome": "The top is a saddle that was converged on DFT's forces, with a negative curvature along its mode. DFT relaxations from its two sides gave the structures before and after it. Those could stop at 0.05 eV/Å, so either may be a shelf and no true minimum.", "top_above_the_reactants_eV": {"rev-vdW-DF2": 0.58, "r²SCAN+rVV10": 0.53, "optB88-vdW": 0.6, "RPBE": 0.69, "range": "0.16 eV, 27% of their mean size (0.07 eV without RPBE)"}, "reaction_energy_eV": {"rev-vdW-DF2": -0.34, "r²SCAN+rVV10": -0.5, "optB88-vdW": -0.3, "RPBE": -0.12, "range": "0.38 eV, 121% of their mean size (0.20 eV without RPBE)", "signs": "agree"}, "rates": {"about": "By transition-state theory, at kT/h over the highest in free energy of the top and the two sides, with no tunnelling, diffusion or count of equivalent paths. Where two fragments meet, a constant is per site, and is to be multiplied by both coverages. The adsorbate's atoms vibrate harmonically on a rigid slab, with imaginary modes and those under 50 cm⁻¹ raised to that, which understates the entropy of what is loosely bound.", "°C": [200, 300, 400], "forward": {"rev-vdW-DF2_zero_point_change_to_the_top_eV": -0.07, "rev-vdW-DF2_prefactor_over_the_top_at_300_°C_per_s": "2.6e+12", "log10_rate_constant_per_s": {"rev-vdW-DF2": [6.9, 7.9, 8.6], "r²SCAN+rVV10": [7.5, 8.3, 9.0], "optB88-vdW": [6.7, 7.7, 8.4], "RPBE": [5.8, 7.0, 7.8], "range": [1.7, 1.3, 1.2], "range_without_RPBE": [0.8, 0.6, 0.6]}}, "backward": {"rev-vdW-DF2_zero_point_change_to_the_top_eV": 0.06, "rev-vdW-DF2_prefactor_over_the_top_at_300_°C_per_s": "7.7e+12", "log10_rate_constant_per_s": {"rev-vdW-DF2": [2.4, 4.2, 5.5], "r²SCAN+rVV10": [1.2, 3.3, 4.7], "optB88-vdW": [2.6, 4.4, 5.7], "RPBE": [3.6, 5.2, 6.3], "range": [2.4, 1.9, 1.6], "range_without_RPBE": [1.4, 1.1, 1.0]}}}, "in_rev-vdW-DF2": {"apart": {"CH3CH2CHC*": "C to 4 Ir; C to 1 Ir", "CH3CHCHC*": "C to 2 Ir; C to 1 Ir (×2)", "H*": "H to 2 Ir"}, "along_the_path": {"before": {"eV_against_the_top_on_the_structures_mesh": -0.55, "parting_C4–H5_Å": 1.11, "bonded": "C to 4 Ir; C to 1 Ir"}, "top": {"eV_against_the_top_on_the_structures_mesh": 0.0, "parting_C4–H5_Å": 1.21, "bonded": "C to 2 Ir; C to 1 Ir (×2); H to 1 Ir"}, "after": {"eV_against_the_top_on_the_structures_mesh": -0.53, "parting_C4–H5_Å": 2.2, "bonded": "C to 2 Ir; C to 1 Ir (×2); H to 2 Ir"}}, "at_the_top": {"bonds_to_the_slab_Å": {"C1–Ir(s)": [1.97, 1.98], "C2–Ir(s)": [2.26], "C4–Ir(s)": [2.49], "H5–Ir(s)": [1.93]}, "own_bonds_Å": {"C1–C2": 1.43, "C2–C4": 1.5, "C4–H5": 1.21, "C4–C7": 1.52}, "bader_charge_e": -0.24, "bader_charges_e": {"C1": -0.33, "C2": -0.12, "C4": -0.02, "C7": 0.04}, "work_function_eV": {"clean": 5.81, "with_it": 4.96}, "d_band_centre_of_the_bonded_atoms_when_clean_eV": -2.02, "largest_move_of_a_slab_atom_Å": 0.18, "wavenumbers_cm-1": "69i 51 126 195 215 252 309 367 507 614 672 789 905 1003 1014 1068 1135 1180 1244 1315 1363 1425 1441 1451 1826 2944 2947 2960 3011 3031", "structure_Å": "C1 0.00 0.00 1.22; C2 -1.19 0.17 1.99; H3 -1.67 -0.70 2.45; C4 -1.55 1.50 2.60; H5 -1.86 2.32 1.77; H6 -0.64 2.02 2.95; C7 -2.68 1.46 3.61; H8 -2.37 0.91 4.50; H9 -2.97 2.48 3.91; H10 -3.57 0.97 3.18; Ir(s) 0.90 1.33 0.08; Ir(s) 0.83 -1.42 0.11; Ir(s) -1.94 1.26 0.16"}}, "run_times": ["a search for a fragment's poses with the learned potential PET-MAD (90 atoms): 552 s on 16 vCPUs (AMD EPYC).", "a search for a step's saddles with the learned potential PET-MAD (90 atoms): 1,951 s on 16 vCPUs (Intel Xeon).", "rev-vdW-DF2 search for a saddle and its ends in our DFT code, with the learned potential PET-MAD choosing the steps, 2 runs (90 atoms): 1,094 to 1,772 s each on 16 vCPUs (AMD EPYC, Intel Xeon).", "rev-vdW-DF2 relaxation of a slab in our DFT code (80 atoms): 58 s on 16 vCPUs (Intel Xeon).", "rev-vdW-DF2 single point on a slab in our DFT code, with a search for lower electronic states, 3 runs (80 to 90 atoms): 29 to 667 s each on 16 vCPUs (AMD EPYC, Intel Xeon).", "r²SCAN+rVV10 single point on a slab in our DFT code, with a search for lower electronic states, 2 runs (80 to 90 atoms): 193 to 307 s each on 16 vCPUs (AMD EPYC, Intel Xeon).", "optB88-vdW single point on a slab in our DFT code, with a search for lower electronic states, 2 runs (80 to 90 atoms): 49 to 122 s each on 16 vCPUs (AMD EPYC, Intel Xeon).", "RPBE single point on a slab in our DFT code, with a search for lower electronic states, 2 runs (80 to 90 atoms): 56 to 85 s each on 16 vCPUs (AMD EPYC, Intel Xeon).", "searches for saddles and their ends with a learned potential, and not DFT (90 atoms): 24 s on one shared H100.", "rev-vdW-DF2 force constants of an adsorbate by finite differences in our DFT code, 2 runs (90 atoms): 693 to 2,312 s each on 16 vCPUs (AMD EPYC, Intel Xeon)."]}